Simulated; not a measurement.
{"formula": "Fr3CoF6", "space_group": "P-1", "property": "magnetic ground state among collinear orders", "method": {"name": "r²SCAN+U (U = 2.3 eV on Co)", "program": "dft", "known_error": "On oxides and halides with a U in our tests, it told rightly whether a magnet has a net moment or is an antiferromagnet in 158 of 184, missed measured ordered moments by 0.3 μB on average, and gave an order to 10 of 11 that really have none."}, "notes": ["The moments are spins alone, and a site's is that within a sphere whose radius is about 0.4 of its atom's shortest bond.", "A label such as F1 counts that element's sites, in the structure's order.", "The values with spin–orbit coupling rest on a further run, with no atom moved and the spins started along c. All the others leave it out.", "Nearly all the compounds of Fr from which the hull is built are copies of like elements' compounds, so a missing competing phase is likelier than usual.", "In our tests on five chlorides and bromides, the gap in r²SCAN with a U was up to 1.5 eV too narrow. We have tested no fluoride, whose gap may be several eV too narrow.", "With a U, an order of the d orbitals can distort a crystal far more than it really does."], "caution": "Some of these results are doubtful; see the notes after them.", "structure": {"cell": {"a": 6.639, "b": 6.677, "c": 6.858, "alpha": 61.02, "beta": 61.83, "gamma": 60.44}, "sites": [["Fr", "1a", 0, 0, 0], ["Fr", "2i", 0.2507, 0.2437, 0.2629], ["Co", "1h", 0.5, 0.5, 0.5], ["F", "2i", 0.2662, 0.3346, 0.6616], ["F", "2i", 0.2784, 0.7413, 0.6607], ["F", "2i", 0.3649, 0.7016, 0.2484]], "relaxed_in": "r²SCAN+U (U = 2.3 eV on Co)", "starting_structure": "a guess, made by putting other elements into another crystal's structure, with its cell estimated from like compounds, by learned potentials and a fit to DFT's volumes"}, "values": {"magnetic_order": "antiferromagnetic", "kind_of_order_is_decided_in_this_method": true, "net_moment_μB_per_formula_unit": 0.0, "site_moments_μB": {"Co": [3.15, -3.15], "F1": [0.1, -0.1], "F2": [0.09, -0.09], "F3": [0.12, -0.12]}, "with_spin_orbit": {"sizes_of_spin_moments_μB": {"Co": 3.15}}, "without_it_on_the_same_k_points": {"sizes_of_spin_moments_μB": {"Co": 3.15}}, "list_of_orders": [{"order": "the ground state's order (spins opposed in all of the Co–Co pairs at 6.64 Å, all at 6.68 Å, none at 6.70 Å, all at 6.86 Å and none at 6.87 Å)", "energy_meV_per_magnetic_atom": -0.8}, {"order": "spins opposed in none of the Co–Co pairs at 6.64 Å, none at 6.68 Å, none at 6.70 Å, all at 6.86 Å and all at 6.87 Å", "energy_meV_per_magnetic_atom": -0.8}, {"order": "spins opposed in none of the Co–Co pairs at 6.64 Å, all at 6.68 Å, all at 6.70 Å, none at 6.86 Å and all at 6.87 Å", "energy_meV_per_magnetic_atom": -0.8}, {"order": "spins opposed in all of the Co–Co pairs at 6.64 Å, none at 6.68 Å, all at 6.70 Å, none at 6.86 Å and none at 6.87 Å", "energy_meV_per_magnetic_atom": -0.7}, {"order": "parallel spins", "energy_meV_per_magnetic_atom": 0}]}, "ground_state": {"method": "r²SCAN+U", "program": "dft", "energy_above_hull_meV_per_atom": 0}, "notes_on_the_results": {"notes": ["By their coarse meshes of k-points, the list's energies can be several meV off.", "The lowest orders that were compared lie within 1 meV per magnetic atom of each other, so in this method the crystal would order only below about 10 K, if at all, unless other pairs of spins couple more strongly.", "The crystal's relaxation began in space group Fm-3m with 10 atoms in the primitive cell, and didn't keep that symmetry.", "Spins are opposed in all of the Co–Co pairs at 6.64 Å and in all at 6.68 Å. The spins form alternating (111) layers, 5.4 Å apart. With its spins parallel, the net moment is 4.00 μB per formula unit, which counts the spin outside the spheres too.", "This is the lowest state found from nine collinear starts. The list's distances and energies, per Co, are from rougher runs with fewer k-points, on the structure relaxed from parallel spins. With the full k-points, and relaxed only where that promised a gain, this state lies 0.8 meV per Co below parallel spins. Relaxing this order promised next to no gain, so its structure is the one to which the parallel start relaxed. The list leaves out further states, from 0.0 up.", "The electrons with a U may settle in several states, and this is the lowest that a search found in this cell. The orbitals with a U have less symmetry than the starting structure, and the atoms were free to follow. A run that starts from free atoms' orbitals, with high parallel spins, ends instead in a metal. Before DFT's relaxation, which may have begun from a structure that a learned potential had relaxed, that lies 99 meV per atom above the lowest state that a search of the orbitals finds."]}}